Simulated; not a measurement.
{"formula": "Ge2SeS", "space_group": "P2_1/m", "property": "point defect", "of": {"defect": "F on S's site"}, "method": {"name": "r²SCAN+rVV10 supercell at one k-point, searched from several starting structures in PBEsol, corrected for its size, and set against HSE06's band edges", "program": "VASP 6.6.1, with our DFT code for the band edges and the permittivity, and pydefect 0.10.1 for the correction", "known_error": "Twenty donors' levels were 0.15 eV from measured ones on average, but the seven deeper than 0.1 eV were 0.4 off and the worst 1.4; formation energies were 0.5 eV off for Schottky and Frenkel pairs, nearly all in halides, and a like calculation of neutral oxygen vacancies was 0.8 eV off."}, "notes": ["Charges from +1 to −1 were calculated, in a supercell of 48 atoms whose images lie 9.7 Å apart. There, at one mean-value k-point, away from Γ, VASP relaxed ten defect structures with PBEsol, and then, with r²SCAN+rVV10, the best at each charge that the defect held. A relaxation stops, often at its first step in the second functional, once it is predicted to gain under 4 meV more in the first or 8 meV in the second, and that gain is counted. One that runs out of steps may have up to 50 meV left. The size correction (after Kumagai and Oba) uses a static permittivity of 17 to 22 by axis.", "F₂ is taken as no richer than at 1000 K and 1 bar, and all else is at 0 K.", "Only the nearest neighbours are listed, so longer bonds may be left out.", "The remaining notes are on the crystal's structure and ground state.", "The gap in r²SCAN+rVV10 is typically 20 to 30% too narrow, by our tests."], "caution": "Some of these results are doubtful; see the notes after them.", "structure": {"cell": {"a": 4.499, "b": 3.708, "c": 10.725, "beta": 90.54}, "sites": [["Ge", "2e", 0.1103, 0.25, 0.3669], ["Ge", "2e", 0.3631, 0.25, 0.8847], ["Se", "2e", 0.5082, 0.25, 0.6536], ["S", "2e", 0.9856, 0.25, 0.1462]], "relaxed_in": "r²SCAN+rVV10", "starting_structure": "an ordered model of a disordered alloy, made by putting other elements into a structure from the Materials Project or the Crystallography Open Database and relaxing it with the learned potential PET-OMat"}, "values": {"host_band_gap_eV": 1.54, "stable_charges": [1, -1], "further_charges_may_be_stable": true, "transition_levels": [{"charges": "+1/-1", "above_valence_band_eV": 0.88, "below_conduction_band_eV": 0.66}], "formation_energy_with_fermi_level_at_valence_band_top_eV": {"+1": 0.57, "0": 1.5, "-1": 2.33}, "formation_energy_with_fermi_level_in_mid_gap_eV": 1.34, "growth_for_these_energies": {"favours_the_defect": "most", "chemical_potentials_from_elements_at_0_K_eV": {"F": -3.33, "S": -0.6}, "in_equilibrium_with": ["the phases into which the crystal would decompose, in its place", "elemental Ge", "solid GeSe from Alexandria", "solid Ge₃F₈ from the Materials Project"]}, "capture_of_a_carrier": {"charge_before": -1, "captures": "hole", "zero_phonon_line_eV": 0.83, "relaxation_energy_eV": 0.29, "mean_phonon_energy_meV": 18, "huang_rhys_factor": 16.4, "classical_barrier_to_nonradiative_capture_eV": 0.25, "emission_peak_if_radiative_eV": 0.54, "emission_width_at_300_K_eV": 0.29}}, "ground_state": {"method": "r²SCAN+rVV10", "program": "our DFT code", "energy_above_hull_meV_per_atom": 30, "magnetic_order": "none"}, "repeats": [{"of": "the study of a defect", "report": ["With r²SCAN+rVV10, our DFT code recomputed the charge states that are stable or nearly so, on VASP's structures, with its own PAW files and elemental energies. The conditions of growth, the permittivity and HSE06's shift of the band edges weren't recomputed. Our DFT code's orbitals weren't examined, so VASP's runs decide which states count, and which of them move with a band edge. VASP's values are in brackets. Counting from the valence-band top, it has (+1/−1) at 0.87 eV (0.88 eV). The defect's formation energy in mid-gap is 1.36 eV (1.34 eV), and its emission peaks at 0.54 eV (0.54 eV). The band is 0.30 eV wide (0.29 eV) at 300 K, but that keeps the phonons' energy from VASP's forces. The light is that of the transition that was picked from VASP's levels, and its relaxation is 0.30 eV (0.29 eV)."], "run_times": {"this_calculation": ["Our DFT code, r²SCAN+rVV10 single point, 5 runs (48 atoms, 1 k-point): from 19 s (charged cell) to 38 s (spin-polarised) on 4 vCPUs (AMD EPYC), summing to 2.1 min.", "pydefect, finite-size charge corrections, 3 runs: 3 s each on 4 vCPUs (AMD EPYC), summing to 9 s.", "Our DFT code, r²SCAN+rVV10 single point with band energies, 2 runs (8 atoms, 120 k-points): 9 s (bands at 4 k-points) and 14 s (bands at 26 k-points) on 4 vCPUs (AMD EPYC).", "Together these used 11 vCPU-minutes."]}}], "notes_on_the_results": {"notes": ["Aligned by the mean electrostatic potential, HSE06's valence-band top lies 0.16 eV below r²SCAN+rVV10's, and its conduction-band bottom 0.19 eV above r²SCAN+rVV10's, whose gap is 1.20 eV with the supercell's settings. Unless it is said below, a deep level stays put while those edges move, so its depth changes by that edge's shift.", "The level (+1/−1) takes more than one electron at once, but there the charge 0 lies 0.05 eV higher, so near that a negative U isn't shown.", "At a charge of +1, it has 2 Ge at 2.01 to 2.16 Å, where S had 3 Ge at 2.44 Å, and lies 0.5 Å off the site, and one Ge atom has moved 0.9 Å away from the defect's site. At a charge of −1, it has 1 Ge at 1.85 Å, where S had 3 Ge at 2.44 Å, and lies 0.9 Å off the site, and 2 Ge atoms have moved 1.0 Å off their sites.", "These energies put the crystal 30 meV per atom above its competing phases of other formulas, so it is taken as level with them, which narrows the chemical potentials' range or fixes them.", "At a charge of −1 the defect can capture a hole from the valence-band top, which frees 0.83 eV. The atoms then move, by 4.8 amu^½ Å in mass-weighted distance, and give 0.29 eV to phonons, so the emission peaks at 0.54 eV. Of that relaxation, 0.04 eV is the correction for the cell's size, mostly for the ions' polarisation beyond it. The motion and its forces are only those within the cell. By the forces that set off that motion, the phonons' mean energy is 18 meV, and so the Huang–Rhys factor is 16. That makes the band 0.17 eV wide at half its height in the cold, and 0.29 eV at 300 K. The two states' parabolas cross 0.25 eV up, which is the classical barrier to capture without light. Any error in HSE06's gap passes into these energies. This capture is at the level (0/−1), 0.83 eV above the valence-band top and 0.71 eV below the conduction-band bottom. That isn't among the levels above, since the state at a charge of 0 misses being stable by 0.05 eV where it comes nearest. In that state, with one unpaired electron and 61% of the atoms' spin on two Ge, it has 1 Ge at 1.84 Å, where S had 3 Ge at 2.44 Å, and lies 0.7 Å off the site, and one Ge atom has moved 1.0 Å away from the defect's site. Stiff modes rule the phonons' mean energy, so the Huang–Rhys factor is a lower bound. In our tests in GaN, this method's emission peaks were 0.15 to 0.9 eV too low.", "At a charge of −1 at least one starting structure didn't settle, or rearranged the whole cell, and is left out."]}, "run_times": {"this_property": ["Our DFT code, r²SCAN single point, 2 runs (8 atoms): 7 s (60 k-points) and 12 s (200 k-points) on 4 vCPUs (AMD EPYC).", "Our DFT code, r²SCAN single point with band energies, 3 runs (8 atoms): from 6 s (60 k-points, bands at 24 k-points) to 16 s (60 k-points, bands at 110 k-points) on 4 vCPUs (AMD EPYC), summing to 33 s.", "Our DFT code, HSE06 single point with band energies (8 atoms, 96 k-points, bands at 4 k-points): 1.8 min on 16 vCPUs (AMD EPYC).", "Our DFT code, r²SCAN DFPT Γ-point phonons, permittivity and Born charges with their ground state (8 atoms, 120 k-points, 360-point k-mesh for the density and further k-points of its own for the field's response): 2.0 min on 16 vCPUs (AMD EPYC).", "pydefect, finite-size charge corrections, 10 runs: 2 to 3 s each on 4 vCPUs, summing to 21 s.", "Its runs, timed or not, include those on the perfect crystal, and any on an element, but not those behind its hull of competing phases."]}}